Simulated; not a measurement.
{"material": "amorphous Si₀.₉Ti₀.₁O₁.₇₁N₀.₁₉ on GaN", "family": "amorphous insulators on GaN and silicon carbide", "design": {"channel": "GaN", "host": "Si", "guest": "Ti", "share": 0.1, "nitrogen": 0.1}, "what": "one cell of amorphous Si₀.₉Ti₀.₁O₁.₇₁N₀.₁₉", "formula": "Ti4N8O68Si36", "method": "Quenched from the melt with the learned potential PET-MAD, which also gave the vibrations, and relaxed with its cell in r²SCAN (our DFT code). The gap with vibrations is from one snapshot, so its difference from the gap at rest is noisy. A gap is at Γ. It passes over one filled level for every 20 anions, and up to as many empty ones that are spread over fewer than ten atoms. The optical permittivity is from r²SCAN in VASP.", "check_against_measurements": {"summary": "Barriers for holes were compared with 18 photoemission values from three groups, mostly of simple oxides on GaN. A change of insulator within one group's values was 0.63 eV off, against 1.03 eV for predicting no change, but among the metal oxides alone it was hardly better than predicting no change. Barriers for electrons failed the same check (1.6 eV off, no better than no change), and oxynitrides, the interface's own dipole and the other properties are unchecked.", "properties": {"barrier for holes": {"bar": "missed, with an error in a change of 0.63 eV, where 0.5 was allowed and predicting no change gives 1.03", "least_change_taken_as_resolved": "0.65 eV"}}, "failed": {"barrier for electrons": "an error in a change of 1.63 eV, against a bar of 0.50 and 1.60 for predicting no change"}}, "known_limit": "Against 12 measured cases on GaN and SiC, ten of this method's conduction edges were within about 0.8 eV, as often high as low. MgO's was about 3 eV too low, and that of an oxide of Al and Ti 1.5 eV too high. So a change in the barrier for electrons between insulators was no better than predicting none.", "caveats": ["By our own rule, a cell is partly crystallised if its cations' strongest Bragg peak is over half a perfect crystal's. Glassy ones have 0.15 to 0.4 of it, and some lie between.", "The hybrid's gaps of these glasses can miss those of real films by about 2 eV either way. Silica's is 9.9 eV against a measured 8.9 (Afanas'ev and Stesmans, 2000), and MgO's barriers on GaN are 2.3 eV for holes and 0.1 for electrons, against a measured 1.2 and 2.8 (Supardan and colleagues, 2019)."], "quench_ps": 13.8, "partly_crystallised": false, "density_g_cm3": 2.257, "optical_permittivity_zz": 2.312, "gap_ev": {"r2scan": 3.359, "hse06": 4.502, "dielectric_dependent_pbe0": 7.026, "dielectric_dependent_pbe0_with_vibrations": 7.306}, "cations": {"Si": {"anions_around": 4.0, "median_bond_angstrom": 1.625}, "Ti": {"anions_around": 4.5, "median_bond_angstrom": 1.906}}, "largest_force_left_ev_angstrom": 0.025, "structure_from_learned_potential": {"lattice_angstrom": [[12.065, 0.0, 0.0], [0.0, 12.065, 0.0], [0.0, 0.0, 12.065]], "sites_fractional": [["N", 0.4343, 0.6346, 0.2898], ["O", 0.0558, 0.9054, 0.8735], ["O", 0.0962, 0.3411, 0.3425], ["O", 0.4627, 0.2471, 0.5852], ["Si", 0.5192, 0.9539, 0.7692], ["Si", 0.9303, 0.6649, 0.2763], ["Si", 0.9711, 0.2963, 0.3538], ["Si", 0.0363, 0.0694, 0.3723], ["O", 0.638, 0.1943, 0.4769], ["O", 0.2522, 0.6807, 0.4041], ["O", 0.377, 0.3326, 0.9527], ["Si", 0.2374, 0.1012, 0.0737], ["O", 0.6692, 0.7847, 0.357], ["O", 0.0305, 0.1201, 0.8489], ["Si", 0.9734, 0.999, 0.8243], ["Si", 0.1301, 0.8981, 0.9845], ["Si", 0.5483, 0.5283, 0.5409], ["O", 0.9784, 0.1689, 0.3048], ["O", 0.0898, 0.1748, 0.6158], ["Si", 0.5082, 0.382, 0.9893], ["O", 0.9632, 0.8234, 0.5187], ["Si", 0.7575, 0.0573, 0.1927], ["O", 0.4611, 0.9935, 0.8871], ["Si", 0.8232, 0.565, 0.0511], ["O", 0.206, 0.0289, 0.1831], ["O", 0.6571, 0.2939, 0.6728], ["Si", 0.3202, 0.9641, 0.2191], ["O", 0.7468, 0.1526, 0.0989], ["O", 0.904, 0.5826, 0.1629], ["O", 0.9602, 0.0569, 0.4939], ["O", 0.1729, 0.7731, 0.0039], ["O", 0.7796, 0.6767, 0.993], ["O", 0.5787, 0.7193, 0.8983], ["Si", 0.0054, 0.9247, 0.5797], ["O", 0.5888, 0.4067, 0.4993], ["O", 0.3644, 0.7224, 0.1097], ["N", 0.2493, 0.4935, 0.3445], ["O", 0.653, 0.9397, 0.7807], ["O", 0.1436, 0.1835, 0.0287], ["Si", 0.3718, 0.9352, 0.9712], ["Si", 0.9742, 0.9126, 0.1977], ["Si", 0.72, 0.9717, 0.8928], ["O", 0.5211, 0.1918, 0.2872], ["Ti", 0.5447, 0.5732, 0.1853], ["N", 0.8225, 0.6212, 0.353], ["O", 0.4222, 0.5491, 0.4985], ["O", 0.8739, 0.3717, 0.3009], ["N", 0.4711, 0.4574, 0.1014], ["Si", 0.6994, 0.2028, 0.9847], ["O", 0.1944, 0.2803, 0.8401], ["Si", 0.4094, 0.1486, 0.6574], ["Si", 0.6623, 0.7455, 0.0003], ["Ti", 0.3082, 0.4405, 0.0645], ["O", 0.6346, 0.6252, 0.5054], ["O", 0.2534, 0.5689, 0.002], ["O", 0.1567, 0.1017, 0.423], ["O", 0.6038, 0.6997, 0.1127], ["O", 0.9418, 0.2779, 0.4858], ["Si", 0.3947, 0.7587, 0.2362], ["Si", 0.4589, 0.7436, 0.8421], ["O", 0.6645, 0.0919, 0.9181], ["Si", 0.8924, 0.3736, 0.8987], ["O", 0.9546, 0.9723, 0.6953], ["Si", 0.1701, 0.6125, 0.3171], ["O", 0.9352, 0.7873, 0.2242], ["O", 0.5877, 0.9961, 0.3895], ["O", 0.3727, 0.0512, 0.3055], ["O", 0.3471, 0.1711, 0.1243], ["Si", 0.6085, 0.8927, 0.3036], ["O", 0.0087, 0.3208, 0.9354], ["N", 0.6385, 0.54, 0.3051], ["O", 0.8746, 0.9983, 0.1788], ["Si", 0.4608, 0.5053, 0.7791], ["Si", 0.5876, 0.2868, 0.558], ["O", 0.3138, 0.2716, 0.3189], ["O", 0.0459, 0.921, 0.0864], ["Si", 0.1758, 0.0862, 0.5569], ["O", 0.4932, 0.8463, 0.2589], ["N", 0.2411, 0.9934, 0.9724], ["O", 0.3574, 0.4188, 0.7594], ["O", 0.3989, 0.9512, 0.1039], ["Si", 0.2185, 0.367, 0.2891], ["Si", 0.2405, 0.6807, 0.0728], ["Ti", 0.7837, 0.4917, 0.2622], ["Si", 0.9627, 0.1773, 0.5708], ["Si", 0.35, 0.5831, 0.3919], ["Si", 0.3883, 0.1772, 0.2581], ["O", 0.3744, 0.8086, 0.9242], ["O", 0.6712, 0.9527, 0.1996], ["O", 0.5378, 0.4539, 0.8785], ["O", 0.4741, 0.8301, 0.7393], ["Si", 0.6147, 0.1272, 0.3643], ["O", 0.5407, 0.5207, 0.6742], ["O", 0.2991, 0.1102, 0.5945], ["Si", 0.0937, 0.2219, 0.91], ["O", 0.8851, 0.4907, 0.9611], ["N", 0.7885, 0.2762, 0.9043], ["O", 0.7268, 0.4928, 0.1122], ["O", 0.0391, 0.6196, 0.3397], ["O", 0.2915, 0.8435, 0.2671], ["Si", 0.3242, 0.3076, 0.8275], ["O", 0.8697, 0.1779, 0.6652], ["O", 0.7353, 0.1279, 0.3046], ["O", 0.4901, 0.0434, 0.6744], ["O", 0.8826, 0.3934, 0.763], ["Ti", 0.7882, 0.2785, 0.7424], ["O", 0.3833, 0.1994, 0.7787], ["O", 0.0372, 0.9546, 0.3085], ["Si", 0.6884, 0.6529, 0.3836], ["O", 0.6967, 0.876, 0.9856], ["O", 0.1767, 0.6538, 0.1887], ["O", 0.4083, 0.6254, 0.8072], ["O", 0.1371, 0.9613, 0.5863], ["O", 0.5898, 0.2787, 0.0067], ["O", 0.8518, 0.9903, 0.8812], ["N", 0.2123, 0.3829, 0.1517]]}, "structure_after_r2scan": {"lattice_angstrom": [[12.081, -0.042, -0.078], [-0.042, 11.914, 0.056], [-0.078, 0.056, 12.281]], "sites_fractional": [["N", 0.4331, 0.6321, 0.2901], ["O", 0.0536, 0.9042, 0.8789], ["O", 0.0953, 0.3413, 0.3302], ["O", 0.4641, 0.2417, 0.5845], ["Si", 0.5184, 0.951, 0.775], ["Si", 0.9299, 0.6645, 0.275], ["Si", 0.9724, 0.2968, 0.3539], ["Si", 0.0345, 0.0673, 0.3768], ["O", 0.6388, 0.1971, 0.4731], ["O", 0.2532, 0.6823, 0.4014], ["O", 0.3809, 0.3288, 0.9471], ["Si", 0.2391, 0.1052, 0.073], ["O", 0.6693, 0.7856, 0.355], ["O", 0.0304, 0.1209, 0.8499], ["Si", 0.973, 0.998, 0.8259], ["Si", 0.1277, 0.9018, 0.9894], ["Si", 0.5474, 0.5314, 0.5418], ["O", 0.9751, 0.1669, 0.31], ["O", 0.0959, 0.1722, 0.6165], ["Si", 0.5105, 0.3825, 0.9848], ["O", 0.9502, 0.8244, 0.5231], ["Si", 0.7566, 0.0608, 0.1922], ["O", 0.4602, 0.9919, 0.8894], ["Si", 0.8237, 0.5622, 0.0543], ["O", 0.2081, 0.0317, 0.1808], ["O", 0.6599, 0.2901, 0.6693], ["Si", 0.3217, 0.9645, 0.2152], ["O", 0.7493, 0.1547, 0.0966], ["O", 0.9037, 0.5819, 0.1644], ["O", 0.9606, 0.0572, 0.4976], ["O", 0.17, 0.7763, 0.0131], ["O", 0.7753, 0.6739, 0.9977], ["O", 0.5732, 0.7187, 0.907], ["Si", 0.9991, 0.9244, 0.5831], ["O", 0.5847, 0.4078, 0.5026], ["O", 0.3636, 0.7187, 0.1121], ["N", 0.2479, 0.4921, 0.348], ["O", 0.6515, 0.9351, 0.787], ["O", 0.1453, 0.1881, 0.0267], ["Si", 0.3694, 0.935, 0.9718], ["Si", 0.9741, 0.9158, 0.1979], ["Si", 0.7203, 0.97, 0.8956], ["O", 0.5218, 0.1973, 0.2857], ["Ti", 0.5399, 0.5725, 0.1856], ["N", 0.8208, 0.6214, 0.3475], ["O", 0.4217, 0.5536, 0.4991], ["O", 0.872, 0.3702, 0.3042], ["N", 0.4713, 0.4591, 0.0929], ["Si", 0.702, 0.2036, 0.9825], ["O", 0.1964, 0.281, 0.8391], ["Si", 0.4097, 0.1433, 0.6569], ["Si", 0.66, 0.7445, 0.0055], ["Ti", 0.3084, 0.4393, 0.0553], ["O", 0.6362, 0.6251, 0.5013], ["O", 0.2486, 0.5708, 0.0024], ["O", 0.156, 0.0983, 0.4263], ["O", 0.6027, 0.6991, 0.1169], ["O", 0.9536, 0.2819, 0.4856], ["Si", 0.3942, 0.7575, 0.2361], ["Si", 0.4541, 0.7415, 0.8485], ["O", 0.6658, 0.0914, 0.9184], ["Si", 0.8935, 0.377, 0.8979], ["O", 0.9558, 0.9724, 0.6987], ["Si", 0.1695, 0.612, 0.3179], ["O", 0.9365, 0.7877, 0.2213], ["O", 0.5894, 0.9983, 0.3865], ["O", 0.3759, 0.0508, 0.3009], ["O", 0.3498, 0.1747, 0.1235], ["Si", 0.6081, 0.8946, 0.3022], ["O", 0.0124, 0.3259, 0.9286], ["N", 0.6372, 0.5391, 0.3023], ["O", 0.8729, 0.0001, 0.1816], ["Si", 0.4628, 0.5051, 0.7765], ["Si", 0.5877, 0.2846, 0.5569], ["O", 0.3134, 0.2696, 0.3177], ["O", 0.0435, 0.9287, 0.0878], ["Si", 0.1767, 0.08, 0.5576], ["O", 0.4922, 0.847, 0.2588], ["N", 0.24, 0.9965, 0.9739], ["O", 0.361, 0.4158, 0.7547], ["O", 0.3984, 0.9506, 0.1022], ["Si", 0.2204, 0.3673, 0.2868], ["Si", 0.2377, 0.6797, 0.0768], ["Ti", 0.7797, 0.4884, 0.2609], ["Si", 0.969, 0.1805, 0.5715], ["Si", 0.3497, 0.5833, 0.392], ["Si", 0.3897, 0.1794, 0.2557], ["O", 0.3686, 0.8064, 0.9267], ["O", 0.6686, 0.9559, 0.1992], ["O", 0.541, 0.4527, 0.874], ["O", 0.4701, 0.8271, 0.7458], ["Si", 0.6158, 0.1311, 0.3612], ["O", 0.5407, 0.5273, 0.6734], ["O", 0.3019, 0.0989, 0.5931], ["Si", 0.0953, 0.2241, 0.9082], ["O", 0.8863, 0.4918, 0.9642], ["N", 0.7916, 0.2761, 0.902], ["O", 0.73, 0.4848, 0.113], ["O", 0.039, 0.6201, 0.3394], ["O", 0.2909, 0.8426, 0.2628], ["Si", 0.3264, 0.3049, 0.824], ["O", 0.8771, 0.1852, 0.6638], ["O", 0.7345, 0.1336, 0.3006], ["O", 0.4931, 0.0407, 0.6793], ["O", 0.8788, 0.4002, 0.7649], ["Ti", 0.7907, 0.2803, 0.7413], ["O", 0.3797, 0.1947, 0.7741], ["O", 0.0365, 0.9544, 0.3096], ["Si", 0.6885, 0.6521, 0.3809], ["O", 0.6975, 0.8759, 0.9902], ["O", 0.1756, 0.6503, 0.1904], ["O", 0.4062, 0.6217, 0.8108], ["O", 0.1328, 0.9551, 0.5869], ["O", 0.5931, 0.2796, 0.0037], ["O", 0.8514, 0.9893, 0.88], ["N", 0.2229, 0.3858, 0.1518]]}, "run_times": ["r²SCAN and HSE06 on the channel's crystal in our DFT code (4 atoms): 11 s on 16 vCPUs (Intel Xeon).", "melt, quench and vibrations of the glass with PET-MAD, 6 runs (116 atoms): 2,760 to 3,113 s each on 4 vCPUs (AMD EPYC).", "r²SCAN relaxation of the glass in our DFT code, 6 runs (116 atoms): 142 to 260 s each on 16 vCPUs (AMD EPYC).", "levels of the glass in our DFT code, once with HSE06 and twice with dielectric-dependent PBE0, 6 runs (116 atoms): 180 to 379 s each on 16 vCPUs (AMD EPYC, Intel Xeon).", "melt and quench of the insulator on the channel with PET-MAD, 10 runs (296 atoms): 544 to 1,704 s each on 16 vCPUs (AMD EPYC, Intel Xeon).", "r²SCAN relaxation of the stack in our DFT code, 10 runs (386 atoms): 368 to 1,121 s each on 16 vCPUs (AMD EPYC, Intel Xeon)."]}